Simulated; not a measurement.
{"formula": "Cu3Ag", "space_group": "P4/nmm", "property": "electron–phonon coupling and superconductivity", "method": {"name": "Harmonic phonons and their coupling to the electrons by linear response in r²SCAN, without spin–orbit coupling, and then the isotropic Eliashberg equations, with an assumed μ* of 0.13, the conventional value (arXiv:cond-mat/9604124), which we take at the phonons' root mean square energy", "program": "dft", "known_error": "In our tests on 39 superconductors it gave 0.3 to 5.5 times the measured transition temperature, and typically 1.3 times, on 20 its λ was typically 1.5 times the value inferred from experiment, and a few metals that hardly superconduct, or don't, got transitions of up to 12 K."}, "notes": ["The mesh of phonons stands for a supercell 14 Å wide. The electrons' smearing of 0.4 eV, with which the phonons were calculated, can hide a weak charge-density wave. For the sums over the Fermi surface, the phonons and their coupling were interpolated onto a much denser mesh.", "A transition temperature of zero means that none was found down to 0.1 K."], "caution": "Some of these results are doubtful; see the notes after them.", "values": {"electron_phonon_coupling_lambda": 0.16, "lambda_by_the_element_that_moves": {"Cu": 0.12, "Ag": 0.04}, "three_lowest_branches_share_of_lambda_percent": 27, "most_strongly_coupled_share_of_the_zone_that_gives_half_of_lambda_percent": 44, "superconducting_temperature_K": 0.0, "superconducting_temperature_at_other_mu_star_K": {"0.10": 0, "0.16": 0}, "superconducting_temperature_anisotropic_K": 0.0, "sommerfeld_coefficient_with_phonon_enhancement_mJ_per_K2_per_mol_of_formula_units": 3.0, "states_of_both_spins_at_fermi_level_per_eV_per_atom": 0.28, "plasma_energy_eV": 8.6, "root_mean_square_fermi_speed_1e6_m_per_s": 1.15, "coupling_weighted_logarithmic_mean_phonon_energy_meV": 14, "coupling_weighted_root_mean_square_phonon_energy_meV": 17, "lambda_times_mean_square_phonon_energy_meV2": 47, "phonon_energy_below_which_half_of_lambda_lies_meV": 15, "highest_phonon_energy_meV": 30}, "structure": {"origin_choice": 2, "cell": {"a": 2.719, "c": 14.004}, "sites": [["Cu", "2c", 0.25, 0.25, 0.0561], ["Cu", "2c", 0.25, 0.25, 0.3312], ["Cu", "2c", 0.25, 0.25, 0.5561], ["Ag", "2c", 0.25, 0.25, 0.8064]], "relaxed_in": "r²SCAN", "starting_structure": "a calculated one from the Open Quantum Materials Database"}, "ground_state": {"method": "r²SCAN", "program": "dft", "energy_above_hull_meV_per_atom": 81, "magnetic_order": "none"}, "notes_on_the_results": {"notes": ["With an eighth of the points on the mesh for the Fermi surface, λ comes out 1% lower. The full mesh's density of states is within 3% of the converged one. The phonons' own mesh wasn't refined. The phonons were calculated directly at none of the wavevectors that would double the primitive cell, so an instability there could be missed.", "The remaining notes are on the crystal's structure and ground state.", "Another structure of this formula, one from OQMD in space group P4/nmm too but with its atoms arranged differently, lies 23 meV per atom below the crystal."]}, "run_times": {"this_property": ["r²SCAN single point, 2 runs (8 atoms): 5 s (98 k-points) and 23 s (900 k-points) on 4 vCPUs (Intel Xeon).", "r²SCAN relaxation (8 atoms, 392 k-points, 2 steps): 15 s on 4 vCPUs (Intel Xeon).", "r²SCAN DFPT electron–phonon coupling with its ground state, Boltzmann resistivity and Eliashberg equations (8 atoms, 200 k-points, 25-point q-mesh, 5,400-point fine k- and q-mesh): 10 min on 60 vCPUs (Intel Xeon).", "Together these used 10 vCPU-hours."]}}